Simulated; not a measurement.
{"formula": "SrB2O4", "space_group": "Pbcn", "property": "point defect", "of": {"defect": "interstitial B"}, "method": {"name": "r²SCAN supercell at one k-point, searched from several starting structures in PBEsol, corrected for its size, and set against HSE06's band edges", "program": "VASP 6.6.1, with our DFT code for the band edges and the permittivity, and pydefect 0.10.1 for the correction"}, "notes": ["Charges from +3 to −1 were calculated, in a supercell of 112 atoms whose images lie 10.9 Å apart. There, at one mean-value k-point, away from Γ, VASP relaxed ten defect structures with PBEsol, and then, with r²SCAN, the best at each charge that the defect held. A relaxation stops, often at its first step in the second functional, once it is predicted to gain under 4 meV more in the first or 8 meV in the second, and that gain is counted. One that runs out of steps may have up to 50 meV left. The size correction (after Kumagai and Oba) uses a static permittivity of 5.4 to 7.4 by axis.", "Each charge's spin was chosen at a k-point that splits degenerate levels, and in PBEsol unless another came close there, so a higher one may be the true one. Only its likeliest places were calculated, so a lower one may have been missed. Only the nearest neighbours are listed, so longer bonds may be left out.", "The remaining notes are on the crystal's structure and ground state.", "A real form can lie above another if it is made at high pressure or temperature. DFT can also misrank two forms, as r²SCAN puts rutile above anatase, and hcp Co above bcc.", "The gap in r²SCAN is typically 20 to 30% too narrow, by our tests."], "caution": "Some of these results are doubtful; see the notes after them.", "structure": {"cell": {"a": 12.033, "b": 4.343, "c": 6.583}, "sites": [["Sr", "4c", 0, 0.2382, 0.25], ["B", "8d", 0.1943, 0.3305, 0.6262], ["O", "8d", 0.091, 0.2364, 0.5944], ["O", "8d", 0.2112, 0.3503, 0.1471]], "relaxed_in": "r²SCAN", "starting_structure": "a measured one from the Crystallography Open Database"}, "values": {"stable_charges": null, "transition_levels": null, "formation_energy_with_fermi_level_at_valence_band_top_eV": null, "formation_energy_with_fermi_level_in_mid_gap_eV": null}, "ground_state": {"method": "r²SCAN", "program": "our DFT code", "energy_above_hull_meV_per_atom": 7, "magnetic_order": "none"}, "notes_on_the_results": {"notes": ["The band edges are HSE06's, by our DFT code, 6.8 eV apart. Aligned by the mean electrostatic potential, HSE06's valence-band top lies 0.86 eV below r²SCAN's, and its conduction-band bottom 0.35 eV above r²SCAN's, whose gap is 5.62 eV with the supercell's settings. Unless it is said below, a deep level stays put while those edges move, so its depth changes by that edge's shift.", "The defect's levels aren't settled, since at a charge of +1 a run didn't finish or didn't settle.", "The study goes on without counting those runs of the defect, so none of the numbers below is settled. As the Fermi level rises through the gap, the defect's charge goes from +3 to +1, then −1. (+3/+1) lies 2.63 eV above the valence-band top and 4.20 eV below the conduction-band bottom. It takes more than one electron at once (negative U), and there the charge +2 lies 0.50 eV higher. (+1/−1) lies 4.75 eV above the valence-band top and 2.09 eV below the conduction-band bottom. It takes more than one electron at once (negative U), and there the charge 0 lies 0.26 eV higher.", "At a charge of +3, it has 3 O at 1.36 to 1.39 Å, and 2 O atoms have moved 0.7 to 0.9 Å towards it. At a charge of +1, it has 3 O at 1.47 to 1.60 Å and 1 B at 1.70 Å, and one O atom has moved 1.3 Å off its site. At a charge of −1, it has 2 O at 1.55 to 1.67 Å and 2 B at 1.69 to 1.81 Å, and one O atom has moved 0.8 Å towards it.", "Formation energy, not settled: 2.87 eV with the Fermi level in mid-gap (−5.81 eV at the valence-band top and 2.11 eV at the conduction-band bottom), under the conditions of growth that favour the defect most, with a chemical potential, counted from the element at 0 K, of −0.19 eV for B, in equilibrium with solid SrB₄O₇ from the Materials Project and solid SrB₆ from the Materials Project. Under the conditions that favour it least, it costs 4.96 eV more. Where the energy is below zero, the defect would form until it had moved the Fermi level.", "At a charge of +3 the defect can capture an electron from the conduction-band bottom, which frees 3.70 eV. Its luminescence isn't settled, since its levels aren't, so these numbers are only for information. The atoms then move, by 3.6 amu^½ Å in mass-weighted distance, and give 1.96 eV to phonons, so the emission peaks at 1.75 eV. Of that relaxation, 0.41 eV is the correction for the cell's size, mostly for the ions' polarisation beyond it. The motion and its forces are only those within the cell. By the forces that set off that motion, the phonons' mean energy is 74 meV, and so the Huang–Rhys factor is 26. That makes the band 0.90 eV wide at half its height in the cold, and 0.95 eV at 300 K. The two states' parabolas cross 0.39 eV up, which is the classical barrier to capture without light. Any error in HSE06's gap passes into these energies. This capture is at the level (+3/+2), 3.13 eV above the valence-band top and 3.70 eV below the conduction-band bottom. That isn't among the levels above, since the state at a charge of +2 misses being stable by 0.50 eV where it comes nearest. In that state, with one unpaired electron and 62% of the atoms' spin on one B, it has 3 O at 1.46 to 1.52 Å, and 2 O atoms have moved 0.7 to 0.8 Å towards it.", "At a charge of +1 at least one starting structure didn't settle, or rearranged the whole cell, and is left out.", "The remaining notes are on the crystal's structure and ground state.", "The crystal lies 7 meV per atom above another structure of this formula, one built by analogy with a form of SrB₂S₄, in space group P2_1/c."], "on_the_method": {"known_error": "This sort of defect wasn't checked systematically, but donors' levels deeper than 0.1 eV were 0.4 eV from measured ones on average, and anion vacancies' 0.6 eV; formation energies were 0.5 eV off for Schottky and Frenkel pairs, nearly all in halides, and a like calculation of neutral oxygen vacancies was 0.8 eV off."}}, "run_times": {"this_property": ["Our DFT code, r²SCAN single point (28 atoms, 24 k-points): 12 s on 4 vCPUs (Intel Xeon 6975P-C).", "Our DFT code, HSE06 single point with band energies (28 atoms, 30 k-points, bands at 1 k-point): 88 s on 16 vCPUs (AMD EPYC).", "Our DFT code, r²SCAN single point with band energies (28 atoms, 64 k-points, bands at 4 k-points): 18 s on 4 vCPUs (AMD EPYC).", "Our DFT code, r²SCAN DFPT Γ-point phonons, permittivity and Born charges with their ground state (28 atoms, 24 k-points, further k-points of its own for the field's response): 5 s on one H100 GPU.", "pydefect, finite-size charge corrections, 15 runs: 2 to 3 s each on 4 vCPUs (AMD EPYC), summing to 39 s.", "Its runs, timed or not, include those on the perfect crystal, and any on an element, but not those behind its hull of competing phases."]}}